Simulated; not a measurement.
{"formula": "CsNaLaCl5", "space_group": "C2/c", "property": "refractive index and optical absorption", "method": {"name": "r²SCAN+rVV10 by independent particles, moved to HSE06's gap, without excitons, local fields, phonons or spin–orbit coupling", "program": "dft", "known_error": "In our tests on 54 crystals with direct gaps over 1.2 eV, it missed the refractive index measured below the gap by 3% on average, while Abbe numbers were about a quarter too high, and absorption near the edge was often only half the measured."}, "notes": ["r²SCAN+rVV10 misplaces the f levels of La, so the transitions from or to them are unreliable.", "The onsets rest on HSE06's gap, which is too narrow in such halides, and leave out excitons, which lower a real edge and so take back part of that error. In our tests on five, that gap lay from 1.5 eV under the measured edge of absorption to 0.3 above it.", "Coordinates of k are in the reciprocal axes of the conventional cell.", "The remaining notes are on the crystal's structure and ground state.", "The gap of a halide in r²SCAN+rVV10 is typically 25 to 35% too narrow, by our tests."], "caution": "Some of these results are doubtful; see the notes after them.", "structure": {"cell": {"a": 8.777, "b": 13.032, "c": 10.219, "beta": 106.81}, "sites": [["Cs", "4e", 0, 0.3504, 0.25], ["Na", "4e", 0, 0.6762, 0.25], ["La", "4a", 0, 0, 0], ["Cl", "4e", 0, 0.087, 0.25], ["Cl", "8f", 0.1046, 0.1937, 0.5972], ["Cl", "8f", 0.1843, 0.4395, 0.9535]], "relaxed_in": "r²SCAN+rVV10", "starting_structure": "a calculated one from the Alexandria database"}, "values": {"refractive_index_at_long_wavelengths": 1.6, "electronic_permittivity": 2.56, "refractive_index_at_589_nm": 1.62, "refractive_index_at_589_nm_by_polarisation": {"at 8° from c": 1.6, "nearly perpendicular to the bc plane": 1.63, "along b": 1.63}, "birefringence_at_long_wavelengths": 0.025, "birefringence_at_589_nm": 0.027, "abbe_number": 44, "onset_of_direct_absorption_at_1_per_μm_eV": 6.41, "onset_above_band_gap_eV": 0.08, "onset_of_direct_absorption_at_10_per_μm_eV": 6.55, "direct_absorption_at_589_nm_per_μm": 0, "efficiency_of_an_ideal_solar_cell_0.5_μm_thick_by_direct_absorption_percent": 0.0}, "ground_state": {"method": "r²SCAN+rVV10", "program": "dft", "energy_above_hull_meV_per_atom": 99, "magnetic_order": "none"}, "notes_on_the_results": {"notes": ["Every transition is moved up by 1.22 eV, which makes the least direct gap 6.37 eV, as in HSE06. The band gap in HSE06 is 6.33 eV, and without phonons nothing is absorbed between the two.", "The transition across r²SCAN+rVV10's least direct gap, at the zone-boundary point k = (0.5, 0.5, 0), is weak: its Kane energy 2|p|²/m is 0.02 eV, as a mean over polarisations. That is summed over the 3 transitions within about 0.03 eV of the lowest. The first transition at that point whose mean Kane energy is 1 eV or more lies 1.09 eV higher.", "The polarisations' onsets lie close together: their spread, from where one reaches 1 per μm to where all do, is 0.02 eV.", "Up to 13 eV, the mean ε₂, smoothed by 0.1 eV, has peaks of 3.3 at 7.8 eV and 3.0 at 9.8 eV.", "Spin–orbit coupling, which is left out, narrows the band gap by 0.09 eV, and may move the onsets by as much."]}, "run_times": {"this_property": ["HSE06 single point with band energies (16 atoms, 12 k-points, bands at 4 k-points): 27 s on 16 vCPUs (Intel Xeon).", "r²SCAN+rVV10 single point with independent-particle optics (16 atoms, 30 k-points, 184 bands, k·p interpolation between the k-points): 2.0 min on 4 vCPUs (Intel Xeon).", "r²SCAN+rVV10 single point with independent-particle optics (16 atoms, 30 k-points, 1 k-point for the optics, 75 empty bands): 78 s on 4 vCPUs (Intel Xeon).", "Together these used 20 vCPU-minutes."]}}